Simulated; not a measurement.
{"film": "amorphous In–Ga–Zn oxide (In:Ga:Zn = 3:2:1)", "defect": "an oxygen vacancy", "method": "Plane-wave PAW DFT in VASP 6.6.1, with the potentials In_d, Ga_d_GW, Zn, O and H, at 450 eV, in a periodic amorphous cell of about 72 metal atoms, made self-consistent at the one k-point (¼, ¼, ¼). Each run begins with a rough one in PBEsol, which in a charged cell gives a BRMIX warning, as it starts from neutral atoms. Every run is a single point at a structure that r²SCAN relaxed in our DFT code, in a cell that a learned potential had quenched. A defect's structure is a minimum from a search about one site. It needn't be the lowest there, nor its charge the stable one. The cell has one defect for about 100 O, and a uniform background cancels any charge. Its O are matched to the perfect film's by the least movement, which also names any vacant site, and a distance from the defect is from the nearest of that site and its H. The O K edge is the absorption of X-rays by one O's 1s electron, in the dipole approximation, as the mean of three polarisations. The cell is made self-consistent, without spin, with a whole 1s electron or half of one taken from that O and from the cell, in the meta-GGA r²SCAN or LAK. With that density held, the empty levels are found at four special k-points. A line's energy is its level, plus the cost in total energy of the whole hole in the same functional, plus one constant for each method, which puts crystalline ZnO's highest peak at 537.6 eV, the median of seven published spectra, which span 1.1 eV. Lines are Gaussians, 1 eV wide at half height, and there are no vibrations or excitations of a second electron. Everything is for 528 to 548 eV. The edge is where the cross-section first reaches 0.25 Mb, the mean energy is weighted by it, and a peak is a maximum that stands out by 3% of the highest. An initial-state shift is the depth of r²SCAN's 1s level with no hole, less the mean in the perfect cell. For that, the levels of the half of the atoms that lie furthest from the defect are aligned with the perfect cell's. The O is the hydroxyl's, or at a vacancy the one within 4 Å whose level the vacancy changes most, up or down. It's compared with the O at the same site of the perfect film. A film's spectrum would be the mean over all its O. In, Ga and Zn count as bonded to O within 2.65, 2.35 and 2.5 Å, and to H within 2.45, 2.2 and 2.25, and H to O within 1.3.", "film's_making": "The film is modelled by 8 cubic, periodic and stoichiometric cells of 174 atoms, with no surface and no hydrogen of their own. A learned potential cooled each from a melt, at 10 K/ps from 1,900 to 700 K, at no pressure. r²SCAN relaxed the cells to zero pressure, though a cube keeps a shear stress of about 1 GPa, and aged them: it put a vacancy (neutral, and +2) or a proton at each O, or a hydride beside each metal atom, relaxed, undid that and relaxed again, and kept any form that was over 0.04 eV lower with no O–O or metal–metal bond. A wider search can still find lower ones. A sputtered or ALD film isn't made so, and its structure may differ.", "known_errors": "At three sites in r²SCAN with a whole hole, a 3×3×3 mesh in place of the four k-points changed the cross-section by 1% on average, and moved the edge and peaks by at most 0.1 eV, though a faint peak can come or go. No larger cell was tried, and no second code has repeated a spectrum.", "lab_check": "Six measured peaks of crystalline β-Ga₂O₃, In₂O₃ and Mg(OH)₂ were compared with our nearest ones. On the scale that we had fixed beforehand, from the highest peaks of ZnO and MgO, r²SCAN's with a whole hole were 1.0 eV off on average, or 30% of the peaks' spacing, which misses our bar of 15%. That matched different peaks of MgO, so after seeing the spectra we set the scale here on ZnO alone. On it the miss is 0.5 eV (15%) with a whole hole in either functional, which is no fresh test. Half a hole does as well on the oxides, but gives no separate first peak in the hydroxide. The heights weren't checked, and we found no measured spectrum of a film like these or of a defect.", "series": "O K edges: oxygen vacancies in amorphous In–Ga–Zn oxide (In:Ga:Zn = 3:2:1)", "cell": {"name": "cell 3, site 141", "atoms_with_no_defect": "In36 Ga24 Zn12 O102", "side_Å": 12.99, "film's_density_g/cm³": 6.15}, "charge": "0", "metals_about_the_vacant_site_in_the_perfect_film": "In2GaZn", "atoms_within_4_Å_of_the_defect_or_described_below,_by_their_numbers_in_this_cell,_xyz_in_Å": "the vacant site: 0.00 0.00 0.00; Zn 67: -1.46 -0.04 -0.28; Ga 53: 1.05 0.06 -1.31; In 26: 0.66 -1.81 0.99; O 159: -0.24 -0.56 2.45; O 145: 2.39 -0.80 -0.18; O 97: 1.57 1.88 -1.17; In 16: 0.17 1.53 2.27; O 163: -2.08 1.96 -0.45; O 161: -1.99 -1.06 -1.94; O 148: 2.18 1.36 1.57; O 86: -2.89 -0.58 1.11; In 11: -0.43 2.81 -1.39; O 100: -0.38 1.26 -3.00; O 137: -1.29 -2.93 0.71; O 143: 1.53 -0.75 -2.91; O 111: 0.98 -3.14 -0.86; O 96: 0.44 3.26 0.99; Ga 58: 2.26 2.86 0.41; O 131: -1.91 1.81 2.61; Ga 48: -1.80 0.15 -3.35; In 23: -2.32 -0.16 3.22; O 136: 2.24 -2.40 2.24", "O": "atom 145", "is": "the most changed O within 4 Å", "neighbours_(and_how_many_O_each_metal_has)": "Ga at 1.88 Å (4 O), Ga at 1.95 Å (3 O), Zn at 2.01 Å (5 O), In at 2.32 Å (5 O)", "from_the_defect_Å": 2.52, "in_the_perfect_film": "Ga at 1.85 Å (4 O), Ga at 1.88 Å (4 O), Zn at 1.96 Å (5 O), In at 2.52 Å (6 O)", "moved_from_there_Å": 0.15, "initial-state_shift_in_r²SCAN_eV": 0.31, "of_which_the_change_from_the_perfect_film_eV": 0.22, "absorption_in_the_perfect_film": {"cross-section_in_Mb_at_every_0.5_eV_from_528_eV": {"r²SCAN, whole hole": "0.00 0.00 0.00 0.00 0.00 0.00 0.01 0.03 0.09 0.21 0.38 0.55 0.71 0.78 0.84 1.00 1.10 0.91 0.74 0.79 0.90 1.00 0.94 0.77 0.81 0.80 0.63 0.46 0.38 0.36 0.36 0.37 0.35 0.33 0.32 0.33 0.34 0.31 0.28 0.28 0.31", "r²SCAN, half a hole": "0.00 0.00 0.00 0.00 0.00 0.01 0.02 0.06 0.12 0.21 0.33 0.49 0.60 0.66 0.73 0.92 1.08 0.98 0.86 0.85 0.93 1.06 1.05 1.09 1.21 1.13 0.86 0.65 0.54 0.49 0.48 0.46 0.43 0.41 0.41 0.42 0.39 0.34 0.32 0.35 0.37", "LAK, whole hole": "0.00 0.00 0.00 0.00 0.00 0.00 0.01 0.03 0.10 0.24 0.39 0.56 0.71 0.77 0.83 0.99 1.04 0.84 0.72 0.77 0.87 0.95 0.88 0.73 0.77 0.75 0.60 0.44 0.37 0.36 0.36 0.37 0.36 0.33 0.32 0.31 0.32 0.31 0.27 0.27 0.30"}, "peaks_in_eV_(and_Mb)": {"r²SCAN, whole hole": "535.9 (1.10), 538.6 (1.00), 540.2 (0.83)", "r²SCAN, half a hole": "536.0 (1.08), 540.1 (1.21)", "LAK, whole hole": "535.8 (1.05), 538.6 (0.96), 540.2 (0.79)"}, "edge_eV": {"r²SCAN, whole hole": 532.62, "r²SCAN, half a hole": 532.71, "LAK, whole hole": 532.55}, "mean_energy_eV": {"r²SCAN, whole hole": 538.88, "r²SCAN, half a hole": 539.31, "LAK, whole hole": 538.84}}, "absorption_with_the_defect": {"cross-section_in_Mb_at_every_0.5_eV_from_528_eV": {"r²SCAN, whole hole": "0.00 0.00 0.00 0.00 0.00 0.01 0.04 0.12 0.26 0.38 0.47 0.59 0.65 0.64 0.83 1.10 1.15 1.00 0.88 0.87 0.84 0.77 0.69 0.64 0.68 0.68 0.60 0.49 0.38 0.33 0.33 0.33 0.32 0.32 0.33 0.33 0.33 0.32 0.30 0.30 0.35", "r²SCAN, half a hole": "0.00 0.00 0.00 0.00 0.01 0.04 0.10 0.20 0.29 0.35 0.45 0.55 0.56 0.60 0.81 1.06 1.21 1.12 1.01 1.00 1.00 0.93 0.85 0.91 0.97 0.93 0.80 0.61 0.48 0.43 0.43 0.41 0.39 0.39 0.39 0.39 0.38 0.35 0.33 0.36 0.42", "LAK, whole hole": "0.00 0.00 0.00 0.00 0.00 0.01 0.05 0.14 0.28 0.39 0.48 0.58 0.62 0.64 0.88 1.13 1.08 0.89 0.83 0.85 0.82 0.74 0.64 0.59 0.64 0.64 0.57 0.46 0.36 0.32 0.32 0.34 0.33 0.32 0.32 0.32 0.32 0.31 0.30 0.29 0.34"}, "peaks_in_eV_(and_Mb)": {"r²SCAN, whole hole": "535.8 (1.16), 540.2 (0.69)", "r²SCAN, half a hole": "536.0 (1.21), 540.0 (0.97)", "LAK, whole hole": "535.6 (1.15), 540.2 (0.65)"}, "edge_eV": {"r²SCAN, whole hole": 531.96, "r²SCAN, half a hole": 531.73, "LAK, whole hole": 531.91}, "mean_energy_eV": {"r²SCAN, whole hole": 538.62, "r²SCAN, half a hole": 538.89, "LAK, whole hole": 538.59}}, "change_from_the_perfect_film_eV": {"edge": {"r²SCAN, whole hole": -0.66, "r²SCAN, half a hole": -0.98, "LAK, whole hole": -0.64}, "mean energy": {"r²SCAN, whole hole": -0.26, "r²SCAN, half a hole": -0.42, "LAK, whole hole": -0.26}}, "run_times": ["r²SCAN ground state, with core levels and field gradients, in VASP, 2 runs (173 to 174 atoms): 560 to 928 s each on 16 vCPUs (AMD EPYC).", "r²SCAN single point with a core hole, and its absorption at that density, in VASP, 2 runs (173 to 174 atoms): 2,048 to 2,257 s each on 16 vCPUs (AMD EPYC).", "r²SCAN single point with half a core hole, and its absorption at that density, in VASP, 2 runs (173 to 174 atoms): 2,344 to 2,590 s each on 16 vCPUs (AMD EPYC, Intel Xeon).", "LAK single point with a core hole, and its absorption at that density, in VASP, 2 runs (173 to 174 atoms): 2,381 to 2,746 s each on 16 vCPUs (AMD EPYC).", "LAK ground state, with core levels and field gradients, in VASP, 2 runs (173 to 174 atoms): 927 to 978 s each on 16 vCPUs (AMD EPYC, Intel Xeon)."]}